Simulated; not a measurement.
{"formula": "Cu3Si", "space_group": "Pm-3m", "property": "relaxed structure and formation energy", "method": {"name": "r²SCAN", "program": "dft", "known_error": "On alloys and other crystals with few anions or none in our tests, it missed measured formation enthalpies by 0.05 eV per atom and volumes by 1.5% on average. Its competing phases and elements may have used one too. Put on one zero, their energies agreed within 0.13 meV per atom in nine of ten, but about one magnetic run in fifty ended in another state."}, "notes": ["A learned potential took the relaxation's first steps, and DFT finished it. No distortion of lower symmetry was looked for, except any that an order of spins or orbitals brings, so the crystal may be unstable against one.", "The hull is built from a list of measured and predicted phases of these elements, in the same method. Most of those were relaxed by a learned potential and then loosely by DFT, which in a few left the potential's cell as it was.", "In our tests the cohesive energies of 22 transition metals missed by 0.4 eV per atom on average, and a compound carries its elements' errors in proportion.", "The states at the Fermi level are averaged over about 0.1 eV.", "The formation energy is relative to fcc Cu and diamond Si."], "values": {"formation_energy_eV_per_atom": -0.04, "energy_above_hull_meV_per_atom": 36, "cohesive_energy_eV_per_atom": 4.13, "band_gap_eV": 0.0, "states_at_fermi_level_per_eV_per_atom": 0.27, "unenhanced_sommerfeld_coefficient_mJ_per_K2_per_mol_of_atoms": 0.63, "density_g_per_cm3": 7.81, "volume_Å3_per_atom": 11.63, "magnetic_order": "none", "dimensions_of_bonding": 3, "is_polar": false, "nearest_neighbours_Å": {"Cu–Cu": 2.54, "Cu–Si": 2.54}, "neighbours": {"Cu": "8 Cu at 2.54 Å and 4 Si at 2.54 Å [cuboctahedron]", "Si": "12 Cu at 2.54 Å [cuboctahedron]"}, "shortest_distances_of_other_pairs_Å": {"Si–Si": 3.6}, "lowest_mixture_of_other_formulas": [{"formula": "Cu4Si", "space_group": "P2_13", "share_of_atoms": 0.938, "formation_energy_eV_per_atom": -0.081, "structure_is_from": "our own calculations"}, {"formula": "Si", "share_of_atoms": 0.062}], "energy_above_that_mixture_meV_per_atom": 36}, "measured": ["Measured on Cu3Si (phase not stated): formation enthalpy -13.6 kJ/mol, or -0.0352 eV/atom.", "Measured on Cu3Si (phase not stated): formation enthalpy -13.6 kJ/mol."], "structure": {"cell": {"a": 3.596}, "sites": [["Cu", "3c", 0, 0.5, 0.5], ["Si", "1a", 0, 0, 0]], "relaxed_in": "r²SCAN", "before_relaxation": {"source": "a calculated one from the Alexandria database", "space_group": "Pm-3m", "cell": {"a": 3.642}, "sites": [["Cu", "3c", 0, 0.5, 0.5], ["Si", "1a", 0, 0, 0]]}}, "notes_on_the_results": {"notes": ["Another structure of this formula, one built by analogy in space group Pmmn, lies 24 meV per atom below the crystal. That structure has a formation energy of −0.063 eV per atom and 11.6 Å³ per atom, and is listed with 8 atoms in its primitive cell. On its own mesh of k-points, that structure's gap is zero in r²SCAN.", "No lower state came from starting with parallel spins."]}, "run_times": {"relaxation_and_ground_state": ["The learned potential PET-MAD, first guess at the structure, which DFT may not use (4 atoms): 10 s on 4 vCPUs (Intel Xeon).", "r²SCAN single point, 4 runs (4 atoms): from 5 s (256 k-points, spin-polarised) to 7 s (686 k-points, spin-polarised, light settings) on 4 vCPUs (AMD EPYC), summing to 22 s.", "r²SCAN relaxation, 2 runs (4 atoms): 7 s (864 k-points, 5 steps) and 12 s (4,394 k-points, 4 steps) on 4 vCPUs (AMD EPYC).", "r²SCAN single point with band energies (4 atoms, 11×11×11 k-mesh, bands at 176 k-points): 7 s on 4 vCPUs (AMD EPYC).", "Together these used 3.9 vCPU-minutes."]}}